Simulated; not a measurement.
{"formula": "MgIn2F4", "space_group": "I4/mmm", "property": "spin–orbit splittings at the band edges", "method": {"name": "r²SCAN with spin–orbit coupling", "program": "dft", "known_error": "In our tests on 11 semiconductors with no atom heavier than tellurium, r²SCAN's split-off energies were typically 5% under the measured ones (in Carrier and Wei, arXiv:cond-mat/0403409), while its gaps are usually too narrow, and its spin splittings have had only one test against measurement (Sakano et al., arXiv:1205.3005)."}, "notes": ["The bands, and so the gap, were made self-consistent with spin–orbit coupling, with no atom moved.", "The crystal has an inversion, which with time reversal keeps every level twofold, so no band's spins are split.", "Coordinates of k are in the reciprocal axes of the conventional cell.", "The remaining notes are on the crystal's structure and ground state.", "The gap of a halide in r²SCAN is typically 25 to 35% too narrow, by our tests."], "structure": {"cell": {"a": 3.931, "c": 14.96}, "sites": [["Mg", "2a", 0, 0, 0], ["In", "4e", 0, 0, 0.3519], ["F", "4c", 0, 0.5, 0], ["F", "4e", 0, 0, 0.1316]], "relaxed_in": "r²SCAN", "starting_structure": "a calculated one from the Alexandria database"}, "values": {"r²SCAN_gap_without_the_coupling_eV": 2.86, "r²SCAN_gap_with_the_coupling_eV": 2.84, "valence_top_at": "near k = (0.4, 0, 0.04)", "conduction_bottom_at": "near k = (0.44, 0, 0.98)", "valence_spin_splitting_meV": 0, "valence_spin_splitting_coefficient_α_eV_Å": 0, "conduction_spin_splitting_meV": 0, "conduction_spin_splitting_coefficient_α_eV_Å": 0}, "ground_state": {"method": "r²SCAN", "program": "dft", "energy_above_hull_meV_per_atom": 115, "magnetic_order": "none"}, "notes_on_the_results": {"notes": ["Without the coupling, neither edge is a threefold level that lies clear of the other bands, so no split-off energy is given."]}, "run_times": {"this_property": ["r²SCAN+SOC single point with band energies (7 atoms, 72 k-points, with a search for the band edges over many further k-points): 5 s on 16 vCPUs (AMD EPYC)."]}}